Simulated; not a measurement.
{"formula": "BaSrCuGe3", "space_group": "Fmmm", "property": "orbital make-up of the electronic states", "method": {"name": "r²SCAN, with Löwdin's projections of the states", "program": "our DFT code", "known_error": "In our tests on 61 crystals, our DFT code and VASP agreed within 0.05 eV on a centre and 1 point on a share nine times in ten, but another choice of orbitals often changes a share by 10 to 60% of itself, and typically moves a centre by 0.1 eV, or by 0.3 for an early metal's d and 0.7 for a metal's p."}, "notes": ["Our DFT code projects the states on free atoms' orbitals, made orthogonal by Löwdin's method, and our own script averages over energy, so counts and shares are approximate.", "A shell's centre is the mean energy of the middle 80% of its filled states, over all its element's atoms, and its marks are the means around their 10% and 90% points. Its count includes its share of the bonds, so a formally empty shell has one too.", "Energies are from the Fermi level, and states are counted down to −12 eV, or −17 for Ba 5p, Ge 4s and Ge 4p. A shell may have gaps between its marks, so its centre is a mean and needn't be a level. Weight in a distant band can pull a mark far out, and the centre too.", "Densities of states are of both spins, and are converged to about 5%, except beside narrow peaks and in dips. Those at the Fermi level are averaged over about 0.1 eV, so beside a steep edge they take in its tail.", "The rest of the states lies in shells that aren't named, such as most elements' outer s, or in no orbital, as between the atoms. Most metals' empty p shells aren't projected on, so their neighbours' counts and shares take in part of that weight.", "The empty d shells of Ba and Sr are projected on for the shares, and not for the counts.", "The d shells of Ba and Sr are wide enough to take in part of the neighbours' states, so their weight at the Fermi level can be too high.", "These states are calculated without spin–orbit coupling, which would split Ba 5p."], "values": {"filled_shells": {"Ba 5p": {"electrons_per_atom": 6.0, "centre_eV": -13.68, "lower_mark_eV": -13.9, "upper_mark_eV": -12.8}, "Cu 3d": {"electrons_per_atom": 9.8, "centre_eV": -3.21, "lower_mark_eV": -3.8, "upper_mark_eV": -2.4}, "Ge 4s": {"electrons_per_atom": 1.5, "centre_eV": -8.67, "lower_mark_eV": -10.8, "upper_mark_eV": -4.3}, "Ge 4p": {"electrons_per_atom": 3.4, "centre_eV": -2.62, "lower_mark_eV": -6.9, "upper_mark_eV": -0.7}}, "states_at_the_fermi_level_per_eV_per_atom": 0.18, "mean_states_per_eV_per_atom_in_ranges_from_the_fermi_level": {"−1.5 to 0 eV": 0.38, "−0.3 to 0 eV": 0.13, "0 to 0.3 eV": 0.27, "0 to 1.5 eV": 0.36}, "shares_at_the_fermi_level_percent": {"Ge 4p": 44, "Ba 5d": 29, "Sr 4d": 13, "Cu 3d": 3, "Ge 4s": 2, "the rest": 9}, "states_at_the_fermi_level_per_eV_per_atom_of_its_element": {"Ba 5d": 0.3, "Sr 4d": 0.14, "Cu 3d": 0.028, "Ge 4s": 0.005, "Ge 4p": 0.16}}, "structure": {"cell": {"a": 8.49, "b": 9.649, "c": 14.846}, "sites": [["Ba", "8f", 0.25, 0.25, 0.25], ["Sr", "8h", 0, 0.2409, 0], ["Cu", "8i", 0, 0, 0.334], ["Ge", "8i", 0, 0, 0.1672], ["Ge", "16n", 0.2412, 0, 0.4167]], "relaxed_in": "r²SCAN", "starting_structure": "a calculated one from the Open Quantum Materials Database"}, "ground_state": {"method": "r²SCAN", "program": "our DFT code", "energy_above_hull_meV_per_atom": 17, "magnetic_order": "none"}, "notes_on_the_results": {"notes": ["Within 1.5 eV of the Fermi level the density of states, per eV and atom and averaged over about 0.1 eV, is highest (0.75) at the lower end of that range. Within 1.5 eV of the Fermi level it is lowest (0.12) at −0.15 eV.", "The remaining notes are on the crystal's structure and ground state.", "Another structure of this formula, one from OQMD in space group Fmmm too but with its atoms arranged differently, lies 17 meV per atom below the crystal."]}, "run_times": {"this_property": ["Our DFT code, r²SCAN single point with density of states, 2 runs (12 atoms, 6×6×6 k-mesh, 11×11×11 k-mesh for the density of states): 65 s to 1.8 min each on 16 vCPUs (Intel Xeon).", "Of these, the runs added for the analysis of the shells (methods run: r²SCAN) used 29 vCPU-minutes.", "Of these, the runs added for the analysis of the Fermi level (methods run: r²SCAN) used 17 vCPU-minutes.", "A calculation may also rest on runs that weren't added for it."]}}